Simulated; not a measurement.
{"formula": "Zr2NbZn", "space_group": "P4/mmm", "property": "surface energy and work function", "of": {"face": "(1 0 1)", "terminations": ["Nb, with Zr at 0.76 Å beneath it as cut", "Zr, with Zn at 0.77 Å beneath it as cut"]}, "method": {"name": "r²SCAN on a slab", "program": "dft", "known_error": "In our r²SCAN tests, work functions were 0.2 eV too low on average and up to 0.7 (37 faces of 16 crystals), and five elements' mean surface energies within 21% of measurement; compounds' are untested."}, "notes": ["The surface stress is rough: in our test on one face of a metal, it went from 0.8 to 1.9 N/m with the mesh and the thickness.", "The slab's two sides differ, so its energy and stress are their means, and any pair of numbers is in the order of the terminations.", "The slab is bare and stoichiometric. A learned potential (PET-OMat) chose its cut and starting positions, from which r²SCAN relaxed it, with its middle held. A reconstruction may have been missed, and no other thickness was tried."], "structure": {"cell": {"a": 3.464, "c": 6.461}, "sites": [["Zr", "2g", 0, 0, 0.2509], ["Nb", "1c", 0.5, 0.5, 0], ["Zn", "1d", 0.5, 0.5, 0.5]], "relaxed_in": "r²SCAN", "starting_structure": "a calculated one from the Alexandria database", "slab": {"atoms": 20, "thickness_A": 15.3, "surface_cell": {"a": 3.46, "b": 7.33, "gamma": 90.0}}}, "values": {"mean_surface_energy_J_per_m2": 1.94, "work_function_eV": [3.51, 3.36], "mean_tensile_surface_stress_averaged_over_directions_N_per_m": 0.9, "outer_atoms_move_out_from_slab_middle_A": [{"Nb": -0.3}, {"Zr": -0.22}]}, "ground_state": {"method": "r²SCAN", "program": "dft", "energy_above_hull_meV_per_atom": 55, "magnetic_order": "none"}, "notes_on_the_results": {"notes": ["The cut breaks 15.7 Zr–Nb (2.94 Å), 15.7 Zr–Zn (2.93 Å), 11.8 Zr–Zr (3.22 to 3.46 Å), 3.9 Nb–Nb (3.46 Å) and 3.9 Nb–Zn (3.23 Å) bonds per nm², for the two new faces together.", "Another cut of this face gives 1.93 J/m²."]}, "run_times": {"this_property": ["The learned potential PET-OMat, first guess at the structure, which DFT may not use (4 atoms): 14 s on 4 vCPUs (AMD EPYC).", "The learned potential PET-OMat, screening and relaxations of candidate slabs, 3 runs (at most 112 atoms): from 29 s (1 face) to 1.9 min (14 faces) on 16 vCPUs (AMD EPYC), summing to 3.0 min.", "r²SCAN relaxation in a fixed cell (8 atoms, 121 k-points, cell with vacuum, 4 steps): 30 s on 4 vCPUs (Intel Xeon).", "r²SCAN relaxation in a fixed cell, 4 runs (cell with vacuum): from 34 s (16 atoms, 66 k-points, 5 steps) to 3.2 min (40 atoms, 33 k-points, 6 steps) on 16 vCPUs (Intel Xeon), summing to 5.6 min.", "r²SCAN single point, 5 runs: from 27 s (4 atoms, 2,816 k-points) to 1.8 min (8 atoms, 1,408 k-points) on 4 vCPUs, summing to 4.9 min.", "r²SCAN single point, 5 runs: from 18 s (8 atoms, 1,408 k-points) to 85 s (20 atoms, 144 k-points, cell with vacuum) on 16 vCPUs, summing to 3.6 min.", "Together these used 3.6 vCPU-hours.", "These runs were for 5 cuts of its faces together."]}}